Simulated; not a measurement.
{"material": "amorphous Hf₅₂Ti₄₈ oxide", "family": "amorphous high-κ oxides", "design": {"base": "Hf", "second": "Ti", "second_percent": 48, "third": null, "third_percent": 0, "fourth": null, "fourth_percent": 0, "nitrogen": 0}, "nominal_atomic_percent": {"Hf": 17.33, "O": 66.67, "Ti": 16.0}, "method": "One cell of this glass, which learned potentials quenched from the melt and DFT then relaxed. One cell's values scatter about the glass's. Springs kept the hot anions from pairing. So fast a quench leaves more disorder than a real glass has, and the composition may really crystallise or unmix. VASP then calculated the cells in r²SCAN+rVV10 at one k-point, without spin. A cell counts as relaxed if no force is over 0.15 eV/Å. A learned potential proposes how the ions follow a strain or a field, and directions in which it slides are pinned. That can leave one cell's modulus a fifth too high. The moduli are Voigt's averages, an upper bound. Neighbours are counted within 1.32 times the cation's usual distance to its three nearest anions, and their means are over the cations. The mean bond length averages each kind of bond's median. The formation energy is from the elements' crystals and molecules, whose runs had their own cutoff and k-meshes, with no correction. The electrons' responses are plain r²SCAN's. The spectrum is of independent electrons on a finer mesh, with the empty bands raised by HSE06's shift. Tauc's line is fitted where α is 30,000 to 200,000 per cm, and no gap is given where it ends well below the cells' lowest transitions. The index is at 633 nm, from ε∞ in a finite field, with that spectrum's dispersion.", "check_against_measurements": {"summary": "Against measurements on dense films and bulk glasses of oxides and oxynitrides, this method's mean error, and its root-mean-square error in a change, were: density 1% low and 5% (45 cases); Young's modulus 18% low and 21% (29 cases); index 1% high and 3% (34 cases); dielectric constant κ 3% low and 37% (76 cases); Tauc gap 13% low and 23% (31 cases, and 1 with no value). Over amorphous materials of all sorts, they were 1% high and 2% for 50 bond lengths, and 1% high and 13% for 53 coordination numbers. No formation energy or thermal conductivity was compared.", "properties": {"density": {"bar": "met", "least_change_taken_as_resolved": "12%"}, "Young's modulus": {"bar": "missed, with an error in a change of 21% (23% among films), against a bar of 11% and 64% for predicting no change", "least_change_taken_as_resolved": "26%"}, "refractive index": {"bar": "missed, with an error in a change of 4.1% among films, against a bar of 3.5% and 19% for predicting no change", "least_change_taken_as_resolved": "7%"}, "dielectric constant κ": {"bar": "missed, with an error in a change of 37% (45% among films), against a bar of 15% and 90% for predicting no change", "least_change_taken_as_resolved": "57%"}, "Tauc gap": {"bar": "missed, with an error in a change of 23%, against a bar of 9% and 39% for predicting no change", "least_change_taken_as_resolved": "26%"}, "mean bond length": {"bar": "missed, with an error in a change of 2.7% among films, against a bar of 2% and 22% for predicting no change", "least_change_taken_as_resolved": "4%"}, "mean coordination number": {"bar": "missed, with an error in a change of 13% (15% among films), against a bar of 10% and 69% for predicting no change", "least_change_taken_as_resolved": "17%"}}}, "atoms_in_the_cell": {"Hf": 17, "O": 66, "Ti": 16}, "density_g_per_cm3": 7.098, "youngs_modulus_gpa": 133.642, "mean_coordination": 6.121, "mean_bond_length_angstrom": 2.032, "formation_energy_ev_per_atom": -3.517, "static_dielectric_constant": 27.861, "refractive_index": 2.263, "tauc_gap_ev": 4.173, "bulk_modulus_gpa": 120.252, "shear_modulus_gpa": 50.823, "electronic_dielectric_constant": 4.891, "hse06_gap_between_levels_at_gamma_ev": 4.08, "failures": [], "structure_from_the_learned_potential": {"cubic_cell_side_angstrom": 10.428, "positions_angstrom": {"Hf": [[4.392, 1.813, 5.451], [2.712, 8.077, 5.156], [6.629, 4.983, 1.713], [8.185, 2.436, 0.227], [8.215, 7.696, 3.996], [0.006, 3.095, 7.614], [2.715, 1.45, 8.453], [0.655, 9.75, 7.031], [7.911, 0.691, 6.02], [6.669, 0.246, 2.607], [3.226, 0.586, 2.583], [5.755, 7.914, 10.193], [1.534, 2.883, 4.123], [7.412, 3.91, 6.236], [0.636, 0.819, 0.257], [8.014, 8.24, 7.599], [0.847, 8.086, 1.46]], "O": [[9.115, 10.006, 7.366], [7.25, 6.364, 2.936], [6.064, 5.085, 5.377], [3.424, 3.273, 7.635], [6.455, 4.654, 7.97], [4.496, 2.188, 1.415], [1.252, 7.113, 9.924], [6.545, 6.076, 10.386], [3.513, 9.207, 3.596], [2.615, 1.202, 4.443], [1.794, 7.47, 3.246], [8.655, 4.788, 0.674], [8.835, 9.661, 4.834], [4.422, 9.472, 9.296], [10.105, 9.25, 0.279], [1.076, 2.399, 9.244], [3.399, 3.537, 5.09], [1.081, 9.437, 5.023], [7.584, 1.343, 4.139], [8.664, 0.446, 2.031], [5.886, 7.636, 7.932], [2.2, 2.409, 2.22], [10.292, 1.571, 4.078], [1.137, 10.345, 2.192], [0.906, 3.881, 5.856], [3.857, 4.387, 10.088], [1.385, 5.085, 7.971], [6.472, 3.575, 10.214], [8.274, 3.884, 4.464], [0.128, 6.219, 1.891], [1.642, 4.605, 0.522], [5.045, 1.08, 3.743], [10.08, 7.711, 7.018], [4.43, 6.85, 4.311], [7.369, 7.362, 5.848], [4.563, 8.495, 5.943], [1.441, 10.12, 8.926], [1.116, 1.346, 6.966], [1.766, 6.228, 5.488], [9.78, 6.363, 4.669], [9.172, 0.9, 9.788], [6.486, 8.966, 3.72], [10.347, 4.015, 3.112], [4.778, 4.568, 2.25], [9.737, 8.51, 2.847], [3.684, 6.94, 9.402], [4.813, 7.313, 1.468], [3.871, 0.498, 6.924], [7.459, 3.061, 2.105], [8.851, 2.291, 6.672], [6.247, 2.225, 6.235], [2.28, 4.707, 3.138], [6.753, 0.894, 0.443], [7.357, 9.071, 9.338], [4.853, 1.842, 8.988], [6.589, 9.979, 6.948], [10.069, 2.518, 1.124], [2.307, 8.488, 7.236], [8.917, 3.511, 9.036], [7.092, 8.823, 1.28], [2.549, 8.866, 0.703], [4.846, 10.04, 1.615], [3.985, 5.851, 6.893], [2.829, 0.973, 0.067], [9.144, 4.892, 6.983], [8.533, 6.699, 8.825]], "Ti": [[4.978, 9.37, 7.426], [0.003, 6.073, 6.395], [10.283, 10.113, 3.704], [8.764, 2.623, 3.387], [4.916, 8.093, 3.044], [5.467, 6.623, 6.014], [2.309, 5.648, 9.52], [4.83, 0.92, 0.202], [7.872, 5.156, 9.247], [10.367, 4.408, 1.304], [8.334, 9.801, 0.32], [0.965, 5.898, 3.586], [2.597, 8.482, 9.403], [5.115, 3.687, 8.968], [2.765, 4.626, 6.48], [3.321, 3.839, 1.569]]}}, "structure_relaxed_by_dft": {"cubic_cell_side_angstrom": 10.434, "positions_angstrom": {"Hf": [[4.377, 1.829, 5.46], [2.694, 8.094, 5.152], [6.647, 4.97, 1.716], [8.203, 2.448, 0.212], [8.212, 7.701, 4.003], [0.012, 3.091, 7.608], [2.727, 1.451, 8.454], [0.652, 9.765, 7.026], [7.895, 0.699, 6.038], [6.669, 0.245, 2.622], [3.223, 0.571, 2.602], [5.756, 7.922, 10.214], [1.521, 2.877, 4.114], [7.424, 3.915, 6.249], [0.652, 0.825, 0.258], [8.018, 8.257, 7.593], [0.848, 8.096, 1.463]], "O": [[9.113, 10.023, 7.359], [7.249, 6.37, 2.931], [6.066, 5.092, 5.4], [3.45, 3.225, 7.574], [6.477, 4.661, 7.985], [4.497, 2.209, 1.435], [1.264, 7.121, 9.935], [6.573, 6.093, 10.421], [3.521, 9.21, 3.605], [2.615, 1.21, 4.459], [1.796, 7.479, 3.241], [8.664, 4.764, 0.682], [8.821, 9.659, 4.838], [4.437, 9.463, 9.311], [10.109, 9.269, 0.298], [1.08, 2.398, 9.243], [3.406, 3.561, 5.049], [1.058, 9.443, 5.021], [7.581, 1.343, 4.153], [8.688, 0.416, 2.089], [5.892, 7.637, 7.939], [2.189, 2.392, 2.21], [10.288, 1.58, 4.075], [1.14, 10.342, 2.204], [0.92, 3.875, 5.848], [3.848, 4.364, 10.048], [1.404, 5.082, 7.971], [6.474, 3.578, 10.221], [8.251, 3.902, 4.462], [0.144, 6.215, 1.879], [1.659, 4.615, 0.514], [5.05, 1.081, 3.757], [10.081, 7.723, 7.031], [4.412, 6.842, 4.333], [7.377, 7.367, 5.854], [4.548, 8.477, 5.96], [1.441, 10.13, 8.934], [1.116, 1.346, 6.966], [1.777, 6.223, 5.487], [9.794, 6.383, 4.668], [9.186, 0.898, 9.808], [6.483, 8.966, 3.727], [10.338, 4.013, 3.113], [4.766, 4.612, 2.194], [9.743, 8.494, 2.85], [3.697, 6.952, 9.415], [4.805, 7.35, 1.471], [3.879, 0.492, 6.933], [7.47, 3.051, 2.099], [8.858, 2.296, 6.67], [6.25, 2.227, 6.248], [2.259, 4.698, 3.112], [6.779, 0.899, 0.468], [7.373, 9.05, 9.355], [4.867, 1.835, 8.998], [6.59, 9.957, 6.949], [10.087, 2.512, 1.111], [2.298, 8.497, 7.23], [8.929, 3.523, 9.026], [7.078, 8.854, 1.289], [2.546, 8.901, 0.7], [4.85, 10.082, 1.618], [3.992, 5.831, 6.927], [2.846, 0.985, 0.059], [9.174, 4.884, 6.964], [8.538, 6.698, 8.811]], "Ti": [[4.97, 9.365, 7.435], [0.008, 6.09, 6.394], [10.236, 10.124, 3.678], [8.749, 2.627, 3.406], [4.918, 8.074, 3.076], [5.464, 6.621, 6.057], [2.331, 5.659, 9.509], [4.836, 0.947, 0.225], [7.879, 5.168, 9.267], [10.387, 4.4, 1.308], [8.332, 9.806, 0.322], [0.966, 5.908, 3.584], [2.592, 8.499, 9.41], [5.13, 3.676, 8.958], [2.777, 4.615, 6.457], [3.307, 3.845, 1.56]]}}, "run_times": ["melt and quench on the learned potential PET-MAD-S 1.6 (with VASP's single points, to correct its pressure), 6 runs (99 to 102 atoms): 5,381 to 8,216 s each on 4 vCPUs (AMD EPYC, Intel Xeon).", "r²SCAN+rVV10 relaxation in VASP, 6 runs (99 to 102 atoms): 677 to 2,479 s each on 16 vCPUs (AMD EPYC, Intel Xeon).", "r²SCAN response to a field in VASP, 4 runs (99 to 102 atoms): 1,191 to 2,645 s each on 16 vCPUs (AMD EPYC, Intel Xeon).", "r²SCAN+rVV10 force constants in VASP, 4 runs (99 to 102 atoms): 736 to 1,477 s each on 16 vCPUs (AMD EPYC, Intel Xeon).", "r²SCAN+rVV10 elastic constants in VASP, 5 runs (99 to 102 atoms): 1,057 to 3,482 s each on 16 vCPUs (AMD EPYC, Intel Xeon).", "HSE06 levels in VASP, 4 runs (99 to 102 atoms): 212 to 392 s each on 16 vCPUs (AMD EPYC, Intel Xeon).", "r²SCAN optical spectrum in VASP, 4 runs (99 to 102 atoms): 498 to 1,059 s each on 16 vCPUs (AMD EPYC, Intel Xeon).", "r²SCAN+rVV10 elastic constants in VASP, with no result: 1,306 s on 16 vCPUs (AMD EPYC)."]}